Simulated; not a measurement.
{"series": "a molecule that passivates one dangling bond and frees an H atom (at H119, a dangling bond on Si, backed by three Si (a centre of the Pb family)) in a stack of Si₂N₂O on Si(001), by the molecule", "what_changes": "the molecule", "about": "These values are gathered from the members' own records, and the series may have further members that aren't given here. A pair of members is compared in the methods that have both. The methods disagree on it if two put it in opposite orders, each by more than any stated margin, and it's otherwise too close to tell if one is within that margin. Signs are counted likewise. A percentage is null where the mean size is within the margin. Agreement between methods doesn't show that they're right.", "quantities": [{"quantity": "the barrier from the start, in eV", "methods_and_checks": ["Plane-wave PAW DFT, with waves that fade out about a cutoff of 510 eV and end at 561, the one k-point (¼, ¼, ¼) and 0.01 eV of Gaussian smearing. A learned potential proposed each route, and r²SCAN and HSE06 each relaxed its ends and its elastic band, unless a member's note says otherwise. The other hybrids are single points on HSE06's path, and the other functionals on r²SCAN's. Each member has its own lowest route, so the partner atoms can differ, as well as what the series changes. A route has a start and an end. Each is this route's own local minimum, with the reactants or the products side by side, and their lowest form can lie well under it. A site alone was relaxed once from the clean stack's structure, with no search for lower forms. Against 10 measured activation energies of H₂'s reaction with dangling bonds and of the H's loss, with zero-point terms, HSE06 was 0.35 eV off on average (16% of their size). That missed our marks, but beat predicting no change between like cases. The others' mean misses were: HISS 0.36 eV (17%), r²SCAN 0.39 eV (18%). At the Si and Ge of a channel, its barriers counted from H₂ in the gas were on average 0.33 eV too low (21%), and its energies to free an H atom 0.48 eV too high (18%). Some of the measured barriers count from H₂ dissolved in the oxide, which could move that first error by 0.1 eV (6%) either way. Those are all in Si, SiGe, SiC or SiO₂, and no other material's, passivant's or step's energy was checked."], "members": [{"member": "HF", "note": "In HSE06 and r²SCAN the H that is given off ends bonded to Si118, and not as a free atom. In HSE06 and r²SCAN the program warned that an end may lie above its minimum, which would make the barrier from it too low. In HSE06 the path dips at least 0.18 eV under its start on that side of the top, so the barrier from that dip is higher. In r²SCAN the path dips at least 0.19 eV under its start on that side of the top, so the barrier from that dip is higher.", "HSE06": 0.84, "HISS": 0.93, "LC-ωPBE": 0.94, "r²SCAN": 0.82, "r²SCAN+rVV10": 0.83, "RPBE": 0.75}, {"member": "H₂", "note": "In HSE06 and r²SCAN the H that is given off ends bonded to Si93, and not as a free atom. In HSE06 and r²SCAN the program warned that an end may lie above its minimum, which would make the barrier from it too low. In r²SCAN the path passes a well of at least 0.33 eV, so it is more than one step, and only one of its tops was climbed. In r²SCAN the path dips at least 0.11 eV under its start on that side of the top, so the barrier from that dip is higher. In r²SCAN another route's end, with the products placed otherwise, lies 0.47 eV under this one's, so the barrier from there is that much higher.", "HSE06": 0.96, "HISS": 0.93, "LC-ωPBE": 0.87, "r²SCAN": 0.95, "r²SCAN+rVV10": 0.94, "RPBE": 1.03}], "agreement": {"margin": 0.05, "all methods": {"on_each_member's_sign": {"agree": 2, "disagree": 0}, "on_each_pair's_order": {"agree": 0, "disagree": 1}}, "HISS against HSE06": {"on_each_member's_sign": {"agree": 2, "disagree": 0}, "on_each_pair's_order": {"agree": 0, "disagree": 0, "too_close_to_tell": 1}, "mean_difference": 0.03, "mean_absolute_difference_as_percent_of_the_mean_size": 6.7, "mean_absolute_difference_in_changes_between_members_as_percent_of_their_mean_size": 100.0}, "LC-ωPBE against HSE06": {"on_each_member's_sign": {"agree": 2, "disagree": 0}, "on_each_pair's_order": {"agree": 0, "disagree": 1}, "mean_difference": 0.005, "mean_absolute_difference_as_percent_of_the_mean_size": 10.6, "mean_absolute_difference_in_changes_between_members_as_percent_of_their_mean_size": 158.3}, "r²SCAN against HSE06": {"on_each_member's_sign": {"agree": 2, "disagree": 0}, "on_each_pair's_order": {"agree": 1, "disagree": 0}, "mean_difference": -0.015, "mean_absolute_difference_as_percent_of_the_mean_size": 1.7, "mean_absolute_difference_in_changes_between_members_as_percent_of_their_mean_size": 8.3}, "r²SCAN+rVV10 against HSE06": {"on_each_member's_sign": {"agree": 2, "disagree": 0}, "on_each_pair's_order": {"agree": 1, "disagree": 0}, "mean_difference": -0.015, "mean_absolute_difference_as_percent_of_the_mean_size": 1.7, "mean_absolute_difference_in_changes_between_members_as_percent_of_their_mean_size": 8.3}, "RPBE against HSE06": {"on_each_member's_sign": {"agree": 2, "disagree": 0}, "on_each_pair's_order": {"agree": 1, "disagree": 0}, "mean_difference": -0.01, "mean_absolute_difference_as_percent_of_the_mean_size": 8.9, "mean_absolute_difference_in_changes_between_members_as_percent_of_their_mean_size": 133.3}}}, {"quantity": "the reverse barrier, in eV", "methods_and_checks": ["Plane-wave PAW DFT, with waves that fade out about a cutoff of 510 eV and end at 561, the one k-point (¼, ¼, ¼) and 0.01 eV of Gaussian smearing. A learned potential proposed each route, and r²SCAN and HSE06 each relaxed its ends and its elastic band, unless a member's note says otherwise. The other hybrids are single points on HSE06's path, and the other functionals on r²SCAN's. Each member has its own lowest route, so the partner atoms can differ, as well as what the series changes. A route has a start and an end. Each is this route's own local minimum, with the reactants or the products side by side, and their lowest form can lie well under it. A site alone was relaxed once from the clean stack's structure, with no search for lower forms. Against 10 measured activation energies of H₂'s reaction with dangling bonds and of the H's loss, with zero-point terms, HSE06 was 0.35 eV off on average (16% of their size). That missed our marks, but beat predicting no change between like cases. The others' mean misses were: HISS 0.36 eV (17%), r²SCAN 0.39 eV (18%). At the Si and Ge of a channel, its barriers counted from H₂ in the gas were on average 0.33 eV too low (21%), and its energies to free an H atom 0.48 eV too high (18%). Some of the measured barriers count from H₂ dissolved in the oxide, which could move that first error by 0.1 eV (6%) either way. Those are all in Si, SiGe, SiC or SiO₂, and no other material's, passivant's or step's energy was checked."], "members": [{"member": "HF", "note": "In HSE06 and r²SCAN the H that is given off ends bonded to Si118, and not as a free atom. In HSE06 and r²SCAN the program warned that an end may lie above its minimum, which would make the barrier from it too low. In HSE06 the path dips at least 0.18 eV under its start on that side of the top, so the barrier from that dip is higher. In r²SCAN the path dips at least 0.19 eV under its start on that side of the top, so the barrier from that dip is higher.", "HSE06": 1.83, "HISS": 2.12, "LC-ωPBE": 2.13, "r²SCAN": 1.84, "r²SCAN+rVV10": 1.81, "RPBE": 1.53}, {"member": "H₂", "note": "In HSE06 and r²SCAN the H that is given off ends bonded to Si93, and not as a free atom. In HSE06 and r²SCAN the program warned that an end may lie above its minimum, which would make the barrier from it too low. In r²SCAN the path passes a well of at least 0.33 eV, so it is more than one step, and only one of its tops was climbed. In r²SCAN the path dips at least 0.11 eV under its start on that side of the top, so the barrier from that dip is higher. In r²SCAN another route's end, with the products placed otherwise, lies 0.47 eV under this one's, so the barrier from there is that much higher.", "r²SCAN": 0.71, "r²SCAN+rVV10": 0.68}], "agreement": {"margin": 0.05, "all methods": {"on_each_member's_sign": {"agree": 2, "disagree": 0}, "on_each_pair's_order": {"agree": 1, "disagree": 0}}, "r²SCAN+rVV10 against r²SCAN": {"on_each_member's_sign": {"agree": 2, "disagree": 0}, "on_each_pair's_order": {"agree": 1, "disagree": 0}, "mean_difference": -0.03, "mean_absolute_difference_as_percent_of_the_mean_size": 2.4, "mean_absolute_difference_in_changes_between_members_as_percent_of_their_mean_size": 0.0}}}, {"quantity": "the reaction energy, in eV", "methods_and_checks": ["Plane-wave PAW DFT, with waves that fade out about a cutoff of 510 eV and end at 561, the one k-point (¼, ¼, ¼) and 0.01 eV of Gaussian smearing. A learned potential proposed each route, and r²SCAN and HSE06 each relaxed its ends and its elastic band, unless a member's note says otherwise. The other hybrids are single points on HSE06's path, and the other functionals on r²SCAN's. Each member has its own lowest route, so the partner atoms can differ, as well as what the series changes. A route has a start and an end. Each is this route's own local minimum, with the reactants or the products side by side, and their lowest form can lie well under it. A site alone was relaxed once from the clean stack's structure, with no search for lower forms. Against 10 measured activation energies of H₂'s reaction with dangling bonds and of the H's loss, with zero-point terms, HSE06 was 0.35 eV off on average (16% of their size). That missed our marks, but beat predicting no change between like cases. The others' mean misses were: HISS 0.36 eV (17%), r²SCAN 0.39 eV (18%). At the Si and Ge of a channel, its barriers counted from H₂ in the gas were on average 0.33 eV too low (21%), and its energies to free an H atom 0.48 eV too high (18%). Some of the measured barriers count from H₂ dissolved in the oxide, which could move that first error by 0.1 eV (6%) either way. Those are all in Si, SiGe, SiC or SiO₂, and no other material's, passivant's or step's energy was checked."], "members": [{"member": "HF", "note": "In HSE06 and r²SCAN the H that is given off ends bonded to Si118, and not as a free atom. In HSE06 and r²SCAN the program warned that an end may lie above its minimum, which would make the barrier from it too low. In HSE06 the path dips at least 0.18 eV under its start on that side of the top, so the barrier from that dip is higher. In r²SCAN the path dips at least 0.19 eV under its start on that side of the top, so the barrier from that dip is higher.", "HSE06": -0.99, "HISS": -1.2, "LC-ωPBE": -1.2, "r²SCAN": -1.01, "r²SCAN+rVV10": -0.97, "RPBE": -0.77}, {"member": "H₂", "note": "In HSE06 and r²SCAN the H that is given off ends bonded to Si93, and not as a free atom. In HSE06 and r²SCAN the program warned that an end may lie above its minimum, which would make the barrier from it too low. In r²SCAN the path passes a well of at least 0.33 eV, so it is more than one step, and only one of its tops was climbed. In r²SCAN the path dips at least 0.11 eV under its start on that side of the top, so the barrier from that dip is higher. In r²SCAN another route's end, with the products placed otherwise, lies 0.47 eV under this one's, so the barrier from there is that much higher.", "r²SCAN": 0.24, "r²SCAN+rVV10": 0.26}], "agreement": {"margin": 0.05, "all methods": {"on_each_member's_sign": {"agree": 2, "disagree": 0}, "on_each_pair's_order": {"agree": 1, "disagree": 0}}, "r²SCAN+rVV10 against r²SCAN": {"on_each_member's_sign": {"agree": 2, "disagree": 0}, "on_each_pair's_order": {"agree": 1, "disagree": 0}, "mean_difference": 0.03, "mean_absolute_difference_as_percent_of_the_mean_size": 4.8, "mean_absolute_difference_in_changes_between_members_as_percent_of_their_mean_size": 1.6}}}, {"quantity": "the top's height over the separated reactants, with the site neutral, any molecule in the gas and any carrier at the band edge of Si, in eV", "methods_and_checks": ["Plane-wave PAW DFT, with waves that fade out about a cutoff of 510 eV and end at 561, the one k-point (¼, ¼, ¼) and 0.01 eV of Gaussian smearing. A learned potential proposed each route, and r²SCAN and HSE06 each relaxed its ends and its elastic band, unless a member's note says otherwise. The other hybrids are single points on HSE06's path, and the other functionals on r²SCAN's. Each member has its own lowest route, so the partner atoms can differ, as well as what the series changes. A route has a start and an end. Each is this route's own local minimum, with the reactants or the products side by side, and their lowest form can lie well under it. A site alone was relaxed once from the clean stack's structure, with no search for lower forms. Against 10 measured activation energies of H₂'s reaction with dangling bonds and of the H's loss, with zero-point terms, HSE06 was 0.35 eV off on average (16% of their size). That missed our marks, but beat predicting no change between like cases. The others' mean misses were: HISS 0.36 eV (17%), r²SCAN 0.39 eV (18%). At the Si and Ge of a channel, its barriers counted from H₂ in the gas were on average 0.33 eV too low (21%), and its energies to free an H atom 0.48 eV too high (18%). Some of the measured barriers count from H₂ dissolved in the oxide, which could move that first error by 0.1 eV (6%) either way. Those are all in Si, SiGe, SiC or SiO₂, and no other material's, passivant's or step's energy was checked."], "members": [{"member": "HF", "note": "In HSE06 and r²SCAN the H that is given off ends bonded to Si118, and not as a free atom. In HSE06 and r²SCAN the program warned that an end may lie above its minimum, which would make the barrier from it too low. In HSE06 the path dips at least 0.18 eV under its start on that side of the top, so the barrier from that dip is higher. In r²SCAN the path dips at least 0.19 eV under its start on that side of the top, so the barrier from that dip is higher.", "HSE06": 1.27, "HISS": 1.34, "LC-ωPBE": 1.35, "r²SCAN": 1.04, "r²SCAN+rVV10": 0.88, "RPBE": 1.54}, {"member": "H₂", "note": "In HSE06 and r²SCAN the H that is given off ends bonded to Si93, and not as a free atom. In HSE06 and r²SCAN the program warned that an end may lie above its minimum, which would make the barrier from it too low. In r²SCAN the path passes a well of at least 0.33 eV, so it is more than one step, and only one of its tops was climbed. In r²SCAN the path dips at least 0.11 eV under its start on that side of the top, so the barrier from that dip is higher. In r²SCAN another route's end, with the products placed otherwise, lies 0.47 eV under this one's, so the barrier from there is that much higher.", "HSE06": 1.41, "HISS": 1.31, "LC-ωPBE": 1.28, "r²SCAN": 1.34, "r²SCAN+rVV10": 1.22, "RPBE": 1.82}, {"member": "NH₃", "note": "In HSE06 the step between the relaxed ends differs from its name, as Si104–N128 also forms, Si190–N245 also forms and Si115–N245 is bonded at both ends. In HSE06 and r²SCAN the H that is given off ends bonded to Si189, and not as a free atom. In r²SCAN the step between the relaxed ends differs from its name, as Si190–N245 also forms and Si115–N245 is bonded at both ends. In r²SCAN another route's end, with the products placed otherwise, lies 0.14 eV under this one's, so the barrier from there is that much higher. The two paths differ in whether N128–Si189 and Si104–N128 change, so some of the functionals' spread may come from that. HSE06's end relaxed to another structure than r²SCAN's, with an atom over 0.7 Å away, so their reaction energies and the barriers from there can't be compared.", "HSE06": 1.69, "HISS": 1.74, "LC-ωPBE": 1.76, "r²SCAN": 1.33, "r²SCAN+rVV10": 1.06, "RPBE": 2.21}], "agreement": {"margin": 0.05, "all methods": {"on_each_member's_sign": {"agree": 3, "disagree": 0}, "on_each_pair's_order": {"agree": 1, "disagree": 2}}, "HISS against HSE06": {"on_each_member's_sign": {"agree": 3, "disagree": 0}, "on_each_pair's_order": {"agree": 2, "disagree": 0, "too_close_to_tell": 1}, "mean_difference": 0.00667, "mean_absolute_difference_as_percent_of_the_mean_size": 5.0, "mean_absolute_difference_in_changes_between_members_as_percent_of_their_mean_size": 40.5}, "LC-ωPBE against HSE06": {"on_each_member's_sign": {"agree": 3, "disagree": 0}, "on_each_pair's_order": {"agree": 2, "disagree": 1}, "mean_difference": 0.00667, "mean_absolute_difference_as_percent_of_the_mean_size": 6.4, "mean_absolute_difference_in_changes_between_members_as_percent_of_their_mean_size": 50.0}, "r²SCAN against HSE06": {"on_each_member's_sign": {"agree": 3, "disagree": 0}, "on_each_pair's_order": {"agree": 2, "disagree": 0, "too_close_to_tell": 1}, "mean_difference": -0.22, "mean_absolute_difference_as_percent_of_the_mean_size": 15.1, "mean_absolute_difference_in_changes_between_members_as_percent_of_their_mean_size": 69.0}, "r²SCAN+rVV10 against HSE06": {"on_each_member's_sign": {"agree": 3, "disagree": 0}, "on_each_pair's_order": {"agree": 2, "disagree": 1}, "mean_difference": -0.403, "mean_absolute_difference_as_percent_of_the_mean_size": 27.7, "mean_absolute_difference_in_changes_between_members_as_percent_of_their_mean_size": 104.8}, "RPBE against HSE06": {"on_each_member's_sign": {"agree": 3, "disagree": 0}, "on_each_pair's_order": {"agree": 3, "disagree": 0}, "mean_difference": 0.4, "mean_absolute_difference_as_percent_of_the_mean_size": 27.5, "mean_absolute_difference_in_changes_between_members_as_percent_of_their_mean_size": 59.5}}}, {"quantity": "the reaction energy between the separated reactants and products, in eV", "methods_and_checks": ["Plane-wave PAW DFT, with waves that fade out about a cutoff of 510 eV and end at 561, the one k-point (¼, ¼, ¼) and 0.01 eV of Gaussian smearing. A learned potential proposed each route, and r²SCAN and HSE06 each relaxed its ends and its elastic band, unless a member's note says otherwise. The other hybrids are single points on HSE06's path, and the other functionals on r²SCAN's. Each member has its own lowest route, so the partner atoms can differ, as well as what the series changes. A route has a start and an end. Each is this route's own local minimum, with the reactants or the products side by side, and their lowest form can lie well under it. A site alone was relaxed once from the clean stack's structure, with no search for lower forms. Against 10 measured activation energies of H₂'s reaction with dangling bonds and of the H's loss, with zero-point terms, HSE06 was 0.35 eV off on average (16% of their size). That missed our marks, but beat predicting no change between like cases. The others' mean misses were: HISS 0.36 eV (17%), r²SCAN 0.39 eV (18%). At the Si and Ge of a channel, its barriers counted from H₂ in the gas were on average 0.33 eV too low (21%), and its energies to free an H atom 0.48 eV too high (18%). Some of the measured barriers count from H₂ dissolved in the oxide, which could move that first error by 0.1 eV (6%) either way. Those are all in Si, SiGe, SiC or SiO₂, and no other material's, passivant's or step's energy was checked."], "members": [{"member": "HF", "note": "In HSE06 and r²SCAN the H that is given off ends bonded to Si118, and not as a free atom. In HSE06 and r²SCAN the program warned that an end may lie above its minimum, which would make the barrier from it too low. In HSE06 the path dips at least 0.18 eV under its start on that side of the top, so the barrier from that dip is higher. In r²SCAN the path dips at least 0.19 eV under its start on that side of the top, so the barrier from that dip is higher.", "HSE06": 0.61, "HISS": 0.47, "LC-ωPBE": 0.43, "r²SCAN": 0.49, "r²SCAN+rVV10": 0.39, "RPBE": 0.97}, {"member": "H₂", "note": "In HSE06 and r²SCAN the H that is given off ends bonded to Si93, and not as a free atom. In HSE06 and r²SCAN the program warned that an end may lie above its minimum, which would make the barrier from it too low. In r²SCAN the path passes a well of at least 0.33 eV, so it is more than one step, and only one of its tops was climbed. In r²SCAN the path dips at least 0.11 eV under its start on that side of the top, so the barrier from that dip is higher. In r²SCAN another route's end, with the products placed otherwise, lies 0.47 eV under this one's, so the barrier from there is that much higher.", "HSE06": 1.3, "HISS": 1.21, "LC-ωPBE": 1.16, "r²SCAN": 1.42, "r²SCAN+rVV10": 1.39, "RPBE": 1.58}], "agreement": {"margin": 0.05, "all methods": {"on_each_member's_sign": {"agree": 2, "disagree": 0}, "on_each_pair's_order": {"agree": 1, "disagree": 0}}, "HISS against HSE06": {"on_each_member's_sign": {"agree": 2, "disagree": 0}, "on_each_pair's_order": {"agree": 1, "disagree": 0}, "mean_difference": -0.115, "mean_absolute_difference_as_percent_of_the_mean_size": 12.0, "mean_absolute_difference_in_changes_between_members_as_percent_of_their_mean_size": 7.2}, "LC-ωPBE against HSE06": {"on_each_member's_sign": {"agree": 2, "disagree": 0}, "on_each_pair's_order": {"agree": 1, "disagree": 0}, "mean_difference": -0.16, "mean_absolute_difference_as_percent_of_the_mean_size": 16.8, "mean_absolute_difference_in_changes_between_members_as_percent_of_their_mean_size": 5.8}, "r²SCAN against HSE06": {"on_each_member's_sign": {"agree": 2, "disagree": 0}, "on_each_pair's_order": {"agree": 1, "disagree": 0}, "mean_difference": 0.0, "mean_absolute_difference_as_percent_of_the_mean_size": 12.6, "mean_absolute_difference_in_changes_between_members_as_percent_of_their_mean_size": 34.8}, "r²SCAN+rVV10 against HSE06": {"on_each_member's_sign": {"agree": 2, "disagree": 0}, "on_each_pair's_order": {"agree": 1, "disagree": 0}, "mean_difference": -0.065, "mean_absolute_difference_as_percent_of_the_mean_size": 16.2, "mean_absolute_difference_in_changes_between_members_as_percent_of_their_mean_size": 44.9}, "RPBE against HSE06": {"on_each_member's_sign": {"agree": 2, "disagree": 0}, "on_each_pair's_order": {"agree": 1, "disagree": 0}, "mean_difference": 0.32, "mean_absolute_difference_as_percent_of_the_mean_size": 33.5, "mean_absolute_difference_in_changes_between_members_as_percent_of_their_mean_size": 11.6}}}]}